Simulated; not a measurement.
{"formula": "LaRuRhSi2", "space_group": "I-4m2", "property": "relaxed structure and formation energy", "method": {"name": "r²SCAN", "program": "dft", "known_error": "On alloys and other crystals with few anions or none in our tests, it missed measured formation enthalpies by 0.05 eV per atom and volumes by 1.5% on average. Its competing phases and elements may have used one too. Put on one zero, their energies agreed within 0.13 meV per atom in nine of ten, but about one magnetic run in fifty ended in another state."}, "notes": ["A learned potential took the relaxation's first steps, and DFT finished it. No distortion of lower symmetry was looked for, except any that an order of spins or orbitals brings, so the crystal may be unstable against one.", "The hull is built from a list of measured and predicted phases of these elements, in the same method. Most of those were relaxed by a learned potential and then loosely by DFT, which in a few left the potential's cell as it was.", "In our tests the cohesive energies of 22 transition metals missed by 0.4 eV per atom on average, and a compound carries its elements' errors in proportion.", "The states at the Fermi level are averaged over about 0.1 eV.", "The formation energy is relative to double hcp La, hcp Ru, fcc Rh and diamond Si.", "Our list of phases has no other structure of this formula, so none was compared."], "structure": {"cell": {"a": 4.176, "c": 10.173}, "sites": [["La", "2a", 0, 0, 0], ["Ru", "2c", 0, 0.5, 0.25], ["Rh", "2d", 0, 0.5, 0.75], ["Si", "4e", 0, 0, 0.3642]], "relaxed_in": "r²SCAN", "before_relaxation": {"source": "a calculated one from the Open Quantum Materials Database", "space_group": "I-4m2", "cell": {"a": 4.196, "c": 10.13}, "sites": [["La", "2a", 0, 0, 0], ["Ru", "2c", 0, 0.5, 0.25], ["Rh", "2d", 0, 0.5, 0.75], ["Si", "4e", 0, 0, 0.3676]]}}, "values": {"formation_energy_eV_per_atom": -1.058, "energy_above_hull_meV_per_atom": 0, "cohesive_energy_eV_per_atom": 6.06, "band_gap_eV": 0.0, "states_at_fermi_level_per_eV_per_atom": 0.47, "unenhanced_sommerfeld_coefficient_mJ_per_K2_per_mol_of_atoms": 1.1, "density_g_per_cm3": 7.47, "volume_Å3_per_atom": 17.74, "magnetic_order": "none", "dimensions_of_bonding": 3, "is_polar": false, "nearest_neighbours_Å": {"Rh–Si": 2.39, "Ru–Si": 2.39, "La–Si": 3.26}, "neighbours": {"La": "8 Si at 3.26 Å, 4 Ru at 3.29 Å and 4 Rh at 3.29 Å [2 more Si at 3.71 Å]", "Ru": "4 Si at 2.39 Å, 4 Rh at 2.95 Å and 4 La at 3.29 Å", "Rh": "4 Si at 2.39 Å, 4 Ru at 2.95 Å and 4 La at 3.29 Å", "Si": "2 Ru at 2.39 Å, 2 Rh at 2.39 Å, 1 Si at 2.76 Å and 4 La at 3.26 Å [1 more La at 3.71 Å]"}, "lowest_mixture_of_other_formulas": [{"formula": "La2RuRh3Si4", "space_group": "P-4m2", "share_of_atoms": 0.5, "formation_energy_eV_per_atom": -1.094, "structure_is_by_analogy": true}, {"formula": "La2Ru3RhSi4", "space_group": "P-4m2", "share_of_atoms": 0.5, "formation_energy_eV_per_atom": -1.0, "structure_is_by_analogy": true}], "energy_above_that_mixture_meV_per_atom": -11}, "notes_on_the_results": {"notes": ["The relaxed crystal is itself among the listed phases, one built by analogy with a form of CeRuRhSi₂.", "No lower state came from starting with parallel or opposed spins."]}, "run_times": {"relaxation_and_ground_state": ["The learned potential PET-MAD, first guess at the structure, which DFT may not use (5 atoms): 19 s on 4 vCPUs (Intel Xeon).", "r²SCAN single point, 11 runs: from 8 s (5 atoms, 512 k-points, light settings) to 60 s (10 atoms, 216 k-points, spin-polarised, light settings) on 4 vCPUs (AMD EPYC), summing to 3.1 min.", "r²SCAN single point (10 atoms, 256 k-points, spin-polarised, light settings): 19 s on 16 vCPUs (AMD EPYC).", "r²SCAN relaxation (5 atoms, 512 k-points, 6 steps): 26 s on 4 vCPUs (AMD EPYC).", "r²SCAN single point with band energies (5 atoms, 512 k-points, bands at 210 k-points): 18 s on 4 vCPUs (AMD EPYC).", "Together these used 22 vCPU-minutes."]}}